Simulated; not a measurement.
{"formula": "Y6Al2N", "space_group": "Fm-3m", "property": "relaxed structure and formation energy", "method": {"name": "r²SCAN", "program": "dft", "known_error": "On alloys and other crystals with few anions or none in our tests, it missed measured formation enthalpies by 0.05 eV per atom and volumes by 1.5% on average. Its competing phases and elements may have used one too. Put on one zero, their energies agreed within 0.13 meV per atom in nine of ten, but about one magnetic run in fifty ended in another state."}, "notes": ["A learned potential took the relaxation's first steps, and DFT finished it. No distortion of lower symmetry was looked for, except any that an order of spins or orbitals brings, so the crystal may be unstable against one.", "The hull is built from a list of measured and predicted phases of these elements, in the same method. Most of those were relaxed by a learned potential and then loosely by DFT, which in a few left the potential's cell as it was.", "In our tests the cohesive energies of 22 transition metals missed by 0.4 eV per atom on average, and a compound carries its elements' errors in proportion.", "The states at the Fermi level are averaged over about 0.1 eV.", "The formation energy is relative to hcp Y (ferromagnetic in r²SCAN, unlike the real metal; the moments lower it by about 40 meV per atom), fcc Al and N₂ molecules.", "Our list of phases has no other structure of this formula, so none was compared."], "values": {"formation_energy_eV_per_atom": -0.624, "energy_above_hull_meV_per_atom": 76, "cohesive_energy_eV_per_atom": 4.7, "band_gap_eV": 0.0, "states_at_fermi_level_per_eV_per_atom": 0.84, "unenhanced_sommerfeld_coefficient_mJ_per_K2_per_mol_of_atoms": 1.98, "density_g_per_cm3": 4.5, "volume_Å3_per_atom": 24.64, "magnetic_order": "none", "dimensions_of_bonding": 3, "is_polar": false, "nearest_neighbours_Å": {"Y–N": 2.35, "Y–Al": 3.4}, "neighbours": {"Y": "1 N at 2.35 Å, 8 Y (4 at 3.33 and 4 at 3.47 Å) and 4 Al at 3.40 Å", "Al": "12 Y at 3.40 Å [cuboctahedron]", "N": "6 Y at 2.35 Å [NY₆ octahedron]"}, "lowest_mixture_of_other_formulas": [{"formula": "Y3AlN", "space_group": "Pm-3m", "share_of_atoms": 0.556, "formation_energy_eV_per_atom": -1.059, "structure_is_by_analogy": true}, {"formula": "Y2Al", "space_group": "Pnma", "share_of_atoms": 0.333, "formation_energy_eV_per_atom": -0.336, "structure_is_from": "the Materials Project"}, {"formula": "Y", "share_of_atoms": 0.111}], "energy_above_that_mixture_meV_per_atom": 76}, "structure": {"cell": {"a": 9.609}, "sites": [["Y", "24e", 0.2449, 0, 0], ["Al", "8c", 0.25, 0.25, 0.25], ["N", "4a", 0, 0, 0]], "relaxed_in": "r²SCAN", "before_relaxation": {"source": "a calculated one from the Alexandria database", "space_group": "Fm-3m", "cell": {"a": 9.618}, "sites": [["Y", "24e", 0.2453, 0, 0], ["Al", "8c", 0.25, 0.25, 0.25], ["N", "4a", 0, 0, 0]]}}, "notes_on_the_results": {"notes": ["Weak moments appear on a coarse mesh of k-points, but not on the finest."]}, "run_times": {"relaxation_and_ground_state": ["The learned potential PET-MAD, first guess at the structure, which DFT may not use (9 atoms): 11 s on 4 vCPUs (AMD EPYC).", "r²SCAN single point, 8 runs (9 atoms): from 5 s (6×6×6 k-mesh, light settings) to 25 s (6×6×6 k-mesh, spin-polarised, light settings) on 4 vCPUs (AMD EPYC), summing to 1.8 min.", "r²SCAN single point, 3 runs (18 atoms, 108 k-points, spin-polarised, light settings): 9 to 15 s each on 16 vCPUs (AMD EPYC), summing to 34 s.", "r²SCAN relaxation (9 atoms, 6×6×6 k-mesh, spin-polarised, 4 steps): 10 s on 16 vCPUs (AMD EPYC).", "r²SCAN single point with band energies (9 atoms, 6×6×6 k-mesh, bands at 45 k-points): 12 s on 4 vCPUs (AMD EPYC).", "Together these used 20 vCPU-minutes."]}}